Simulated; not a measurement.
{"formula": "MgGa2S4", "space_group": "R-3m", "property": "electric field gradients and quadrupole couplings", "method": {"name": "r²SCAN+rVV10", "program": "dft", "known_error": "In our tests on 74 crystals, 83 quadrupole couplings of various elements lay typically 10% from the measured ones, and within 25% four times in five, though small ones can be far off."}, "notes": ["The gradients are for atoms at rest. Vzz is the tensor's principal value of largest size. A coupling is the size of eQVzz/h, for the isotope's tabulated quadrupole moment Q (Stone, IAEA, INDC(NDS)-0833, 2021). A site's number counts its element's sites in the structure's order.", "The remaining notes are on the crystal's structure and ground state.", "The gap in r²SCAN+rVV10 is typically 20 to 30% too narrow, by our tests."], "values": {"sites": {"Mg": {"Vzz_1e21_V_per_m2": -0.113, "asymmetry": 0.0, "isotope": "25Mg", "quadrupole_coupling_size_MHz": 0.546, "highest_NQR_line_MHz": 0.164}, "Ga": {"Vzz_1e21_V_per_m2": -7.09, "asymmetry": 0.0, "Vzz_axis": "along c (towards a neighbouring S)", "isotope": "69Ga", "quadrupole_coupling_size_MHz": 29.3, "highest_NQR_line_MHz": 14.7}, "S1": {"Vzz_1e21_V_per_m2": -9.05, "asymmetry": 0.0, "isotope": "33S", "quadrupole_coupling_size_MHz": 15.2, "highest_NQR_line_MHz": 7.59}, "S2": {"Vzz_1e21_V_per_m2": 13.1, "asymmetry": 0.0, "isotope": "33S", "quadrupole_coupling_size_MHz": 21.9, "highest_NQR_line_MHz": 11.0}}}, "structure": {"cell": {"a": 3.695, "c": 36.666}, "sites": [["Mg", "3a", 0, 0, 0], ["Ga", "6c", 0, 0, 0.2369], ["S", "6c", 0, 0, 0.1234], ["S", "6c", 0, 0, 0.2963]], "relaxed_in": "r²SCAN+rVV10", "starting_structure": "a calculated one from the Alexandria database"}, "ground_state": {"method": "r²SCAN+rVV10", "program": "dft", "energy_above_hull_meV_per_atom": 10, "magnetic_order": "none"}, "notes_on_the_results": {"notes": ["By Löwdin's projections, Ga's p orbital along the axis of Vzz holds 0.59 electrons, and the two across it 0.53 each on average. These counts move charge from anions to cations, so they compare only between sites with like neighbours, and to about 0.03 electron. In our tests an imbalance of under 0.2 electron followed the gradient poorly.", "The remaining notes are on the crystal's structure and ground state.", "The crystal lies 10 meV per atom above another structure of this formula, one from the Materials Project in space group C2/c."]}, "run_times": {"this_property": ["r²SCAN+rVV10 single point with electric field gradients (7 atoms, 256 k-points): 12 s on 4 vCPUs (AMD EPYC).", "r²SCAN+rVV10 single point (7 atoms, 256 k-points): 14 s on 4 vCPUs (AMD EPYC).", "Together these used 1.7 vCPU-minutes."]}}